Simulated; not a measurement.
{"formula": "Ca3Au4Ge4", "space_group": "Immm", "property": "optical response and colour of a metal", "method": {"name": "r²SCAN", "program": "dft", "known_error": "In our tests on 21 metals, its reflectance near 633 nm missed the measured one by 4 percentage points in the median, but by 19 to 28 in copper, TiN and AuAl₂, and in an earlier test by 38 in VN."}, "notes": ["The spectrum is that of independent particles, without local fields or spin–orbit coupling. The free electrons' damping isn't calculated, but taken as 0.1 eV. The transitions between bands are smeared by 0.1 eV, and their lifetimes, which would smooth peaks and dips, are left out.", "A reflectance is a flat surface's at normal incidence, and the colour is that of its mirror reflection in daylight. They and ε are means over polarisations. The film is free-standing and has that mean ε, and the sunlight is AM1.5G. The sphere is far smaller than the wavelength, and a value for a range is a mean over photon energy. The dip is the lowest clear local minimum from 390 to 750 nm, and its place is only rough.", "r²SCAN puts the filled d bands of Au too high, so any transitions from them begin too low, in a true metal by some tenths of an eV.", "The lowest plasmon is taken as the first energy at which ε₁ rises through zero with an ε₂ under 2, or under 5 if that zero is sharp. The strongest peak of energy loss can lie far higher. Over 8 eV ε₁ often grazes zero, so the plasmon can be many eV wide, and another zero could have counted. Its energy hasn't been tested against measurement."], "structure": {"cell": {"a": 4.231, "b": 4.392, "c": 25.665}, "sites": [["Ca", "2a", 0, 0, 0], ["Ca", "4j", 0.5, 0, 0.352], ["Au", "4i", 0, 0, 0.2533], ["Au", "4j", 0.5, 0, 0.0943], ["Ge", "4i", 0, 0, 0.4527], ["Ge", "4j", 0.5, 0, 0.1917]], "relaxed_in": "r²SCAN", "starting_structure": "a calculated one from the Open Quantum Materials Database"}, "values": {"unscreened_plasma_energy_of_free_electrons_eV": 4.4, "least_unscreened_plasma_energy_over_polarisations_eV": 4.12, "polarisation_of_plasmon_and_onset": "along b", "lowest_plasmon_eV": 12.78, "interband_onset_eV": null, "reflectance_percent": {"450 nm": 43, "550 nm": 40, "633 nm": 41, "650 nm": 42}, "permittivity_at_633_nm": {"ε1": -0.27, "ε2": 9.0}, "dip_in_reflectance": {"wavelength_nm": 490, "reflectance_percent": 37}, "interband_ε2": {"0.5 eV": 54, "0.75 eV": 40, "1 eV": 25, "1.25 eV": 14, "1.5 eV": 8.6, "2 eV": 8.8, "3 eV": 10, "5 eV": 7.8}, "plasmonic_quality_−ε1/ε2_at_633_nm": 0.03, "colour_CIELAB": {"L*": 69, "a*": 3, "b*": -2, "C*": 4}, "sunlight_absorbed_by_an_opaque_piece_percent": 45, "daylight_through_a_10_nm_film_percent": 43, "width_of_hyperbolic_range_eV": 0.0, "absorption_of_a_small_sphere_in_water_um2_per_um3": {"400 to 700 nm": 19, "700 to 1350 nm": 11}, "mean_interband_ε2_from_800_to_2500_nm": 27}, "ground_state": {"method": "r²SCAN", "program": "dft", "energy_above_hull_meV_per_atom": 49, "magnetic_order": "none"}, "notes_on_the_results": {"notes": ["The free electrons' plasma energy is 4.40 eV (4.3 along a, 4.8 along b and 4.1 along c). The plasmon is given for light polarised along b, where the crystal conducts best. That polarisation's ε₁ first rises through zero at 1.77 eV, but with an ε₂ of 8.8 that is too damped to count as a plasmon. The lowest zero that is sharp, or has little loss, is the plasmon at 12.78 eV.", "Up to 8 eV, the mean ε₂ of the transitions between bands has a local peak of 12 at 2.8 eV. For light polarised along b, the ε₂ of the transitions between bands is already over 1 at 0.3 eV, the lowest energy that is looked at, so no onset is given. A clear window, in which it stays under 1 just above the plasmon, is looked for only where the plasmon lies under 5 eV.", "At 633 nm, by axis, ε is 3.1 + 5.8i along a, 2.6 + 10i along b and −6.5 + 11i along c. Depending on the polarisation, it reflects 27% along a, 39% along b and 59% along c, a contrast of 32 points.", "The absorption of a small sphere of it in water has no strong, clear peak between 0.5 and 5 eV, but rises to 60 μm² per μm³ by 5 eV. The sphere's plasmon needs ε₁ near −3.5 and a small ε₂.", "From 1.60 eV to 5.44 eV, ε₁ is negative for one polarisation and positive for another. But to count as hyperbolic it has to be larger in size than ε₂ in both, and no such range is 0.05 eV wide. Within that stretch it comes nearest at 1.99 eV, where ε is 3.2 + 5.8i along a, 2.7 + 11i along b and −6.0 + 11i along c."]}, "run_times": {"this_property": ["r²SCAN single point with independent-particle optics (11 atoms, 240 k-points, 167 bands, k·p interpolation between the k-points): 5.4 min on 4 vCPUs (Intel Xeon)."]}}